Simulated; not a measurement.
{"formula": "Sr2LaMoO6", "space_group": "C2/m", "property": "orbital make-up of the electronic states", "method": {"name": "r²SCAN+U (U = 2.7 eV on Mo), with Löwdin's projections of the states", "program": "our DFT code", "known_error": "In our tests on eleven compounds of Cr to Ni, VASP's U, which acts on other orbitals than our DFT code's, gave the d states 1 to 9 points more of the valence edge, in one made the lowest empty state another band's, and moved the d states' centre up by up to 0.4 eV and the anion's p down by up to 0.6 in the five where those were compared, while another choice of orbitals often changes a share by 10 to 60% of itself."}, "notes": ["Our DFT code projects the states on free atoms' orbitals, made orthogonal by Löwdin's method, and our own script averages over energy, so counts and shares are approximate.", "A shell's centre is the mean energy of the middle 80% of its filled states, over all its element's atoms, and its marks are the means around their 10% and 90% points. Its count includes its share of the bonds, so a formally empty shell has one too.", "What a shell has below the lowest energy that is counted, as in the 2s bands of N, O and F, is left out, so its count can be short.", "Energies are from the valence-band top, and states are counted down to −12 eV. A shell may have gaps between its marks, so its centre is a mean and needn't be a level. Weight in a distant band can pull a mark far out, and the centre too.", "The U lowers the filled states of the shell that it acts on and raises the empty ones, so these figures depend on its size.", "The shares of the highest filled and the lowest empty state are means over any states that are degenerate with them. Those within 0.3 eV can differ, since a flatter band nearby can outweigh that state.", "The rest of the states lies in shells that aren't named, such as most elements' outer s, or in no orbital, as between the atoms. Most metals' empty p shells aren't projected on, so their neighbours' counts and shares take in part of that weight.", "The empty d shell of Sr is projected on for the shares, and not for the counts.", "The d shells of Sr and La are wide enough to take in part of the neighbours' states, so their weight in the filled states can be too high.", "The f shell of La is empty in the free atom, so its count is mixed in from other states, and its weight in the filled states depends much on the projection.", "The remaining notes are on the crystal's structure and ground state.", "The gap in r²SCAN+U may be too narrow, but a U on Mo or W can also open a gap in a crystal that is really a metal.", "r²SCAN+U can choose the wrong magnetic order, or give one to a crystal that really has none.", "A U can give moments to a compound with one d electron that really has none, as it does the metal SrVO₃, and VO₂, whose ions really pair."], "caution": "The crystal's structure or ground state is in some doubt; see the notes after the results.", "structure": {"cell": {"a": 10.136, "b": 5.989, "c": 6.01, "beta": 124.53}, "sites": [["Sr", "4i", 0.2452, 0, 0.7202], ["La", "2a", 0, 0, 0], ["Mo", "2d", 0, 0.5, 0.5], ["O", "4i", 0.285, 0, 0.1799], ["O", "8j", 0.0621, 0.2646, 0.3349]], "relaxed_in": "r²SCAN+U (U = 2.7 eV on Mo)", "starting_structure": "a calculated one from the Alexandria database"}, "values": {"filled_shells": {"La 5d": {"electrons_per_atom": 1.3, "centre_eV": -3.72, "lower_mark_eV": -5.4, "upper_mark_eV": -2.1}, "La 4f": {"electrons_per_atom": 0.3, "centre_eV": -2.68, "lower_mark_eV": -4.5, "upper_mark_eV": -1.6}, "Mo 4d": {"electrons_per_atom": 3.5, "centre_eV": -4.65, "lower_mark_eV": -5.7, "upper_mark_eV": -0.8}, "O 2p": {"electrons_per_atom": 5.0, "centre_eV": -3.17, "lower_mark_eV": -5.1, "upper_mark_eV": -1.9}}, "shares_within_0.3_eV_of_the_valence_band_top_percent": {"Mo 4d": 48, "O 2p": 40, "La 5d": 4, "Sr 4d": 4, "La 4f": 1, "the rest": 4}, "shares_within_0.3_eV_of_the_conduction_band_bottom_percent": {"Mo 4d": 65, "O 2p": 17, "La 5d": 10, "Sr 4d": 4, "La 4f": 1, "the rest": 3}, "shares_of_the_highest_filled_state_percent": {"Mo 4d": 47, "O 2p": 42, "Sr 4d": 4, "La 4f": 2, "the rest": 5}, "shares_of_the_lowest_empty_state_percent": {"Mo 4d": 66, "La 5d": 14, "O 2p": 13, "Sr 4d": 4, "the rest": 3}}, "ground_state": {"method": "r²SCAN+U", "program": "our DFT code", "energy_above_hull_meV_per_atom": 56, "magnetic_order": "antiferromagnetic"}, "notes_on_the_results": {"notes": ["The remaining notes are on the crystal's structure and ground state.", "Another structure of this formula, one built by analogy with a form of Sr₂GdMoO₆, in space group P2_1/c, lies 9 meV per atom below the crystal.", "The electrons with a U may settle in several states, and this is the lowest that a search found in this cell."]}, "run_times": {"this_property": ["Our DFT code, r²SCAN+U single point with density of states, 2 runs (20 atoms, 60 k-points, 630-point k-mesh for the density of states, spin-polarised): 2.3 to 4.7 min each on 16 vCPUs (AMD EPYC).", "Of these, the runs added for the analysis of the shells (methods run: r²SCAN+U) used 37 vCPU-minutes.", "Of these, the runs added for the analysis of the band edges (methods run: r²SCAN+U) used 75 vCPU-minutes.", "A calculation may also rest on runs that weren't added for it."]}}